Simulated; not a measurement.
{"formula": "Pd8InGa2", "space_group": "Immm", "property": "Bader charges", "method": {"name": "r²SCAN, with Bader's analysis of the density", "program": "our DFT code", "known_error": "In our tests on over 100 crystals, our DFT code's and VASP's mean charges of an element differed by 0.01 e in the median, and by about 0.3 e at most, in perchlorates, where our DFT code's match a calculation with all the electrons."}, "notes": ["Sites are numbered by element in the order of the structure's list, and are given only where an element's atoms differ by 0.05 e or more.", "A Bader charge is not an oxidation state: in a salt it's usually smaller, and in an alloy it also counts how the atoms share the space.", "Our own script averages the atoms' charges, and gives any maximum of the density on a bond between two like atoms of a non-metal or metalloid to those atoms.", "Electrons between the atoms, as in an electride, count as an atom's unless the density has a maximum there."], "structure": {"cell": {"a": 4.069, "b": 6.884, "c": 12.197}, "sites": [["Pd", "4g", 0, 0.3027, 0], ["Pd", "4i", 0, 0, 0.1509], ["Pd", "8l", 0, 0.2215, 0.3358], ["In", "2b", 0, 0.5, 0.5], ["Ga", "4j", 0.5, 0, 0.3148]], "relaxed_in": "r²SCAN", "starting_structure": "a calculated one from the Alexandria database"}, "values": {"mean_charges_e": {"Pd": -0.27, "In": 0.84, "Ga": 0.66}, "charges_of_unlike_sites_e": {"Pd1": -0.24, "Pd2": -0.24, "Pd3": -0.3}, "mean_basin_volumes_Å3": {"Pd": 16.7, "In": 14.4, "Ga": 11.6}}, "ground_state": {"method": "r²SCAN", "program": "our DFT code", "energy_above_hull_meV_per_atom": 36, "magnetic_order": "none"}, "run_times": {"this_property": ["Our DFT code, r²SCAN single point with Bader charges (11 atoms, 480 k-points): 47 s on 4 vCPUs (Intel Xeon)."]}}